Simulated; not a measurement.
{"formula": "PtI3Br", "space_group": "Cc", "property": "orbital make-up of the electronic states", "method": {"name": "r²SCAN+rVV10, with Löwdin's projections of the states", "program": "our DFT code", "known_error": "In our tests on 61 crystals, our DFT code and VASP agreed within 0.05 eV on a centre and 1 point on a share nine times in ten, but another choice of orbitals often changes a share by 10 to 60% of itself, and typically moves a centre by 0.1 eV, or by 0.3 for an early metal's d and 0.7 for a metal's p."}, "notes": ["Our DFT code projects the states on free atoms' orbitals, made orthogonal by Löwdin's method, and our own script averages over energy, so counts and shares are approximate.", "A shell's centre is the mean energy of the middle 80% of its filled states, over all its element's atoms, and its marks are the means around their 10% and 90% points. Its count includes its share of the bonds, so a formally empty shell has one too.", "Energies are from the valence-band top, and states are counted down to −12 eV, or −17 for I 5p and Br 4p. A shell may have gaps between its marks, so its centre is a mean and needn't be a level. Weight in a distant band can pull a mark far out, and the centre too.", "The shares of the highest filled and the lowest empty state are means over any states that are degenerate with them. Those within 0.3 eV can differ, since a flatter band nearby can outweigh that state.", "The rest of the states lies in shells that aren't named, such as most elements' outer s, or in no orbital, as between the atoms. Most metals' empty p shells aren't projected on, so their neighbours' counts and shares take in part of that weight.", "These states are calculated without spin–orbit coupling, which would split Br 4p, I 5p and Pt 5d.", "The remaining notes are on the crystal's structure and ground state.", "With spin–orbit coupling a gap in r²SCAN+rVV10 is usually too narrow, so it needn't be nearer the real one than the gap without."], "caution": "The crystal's structure or ground state is in some doubt; see the notes after the results.", "values": {"filled_shells": {"Pt 5d": {"electrons_per_atom": 8.5, "centre_eV": -4.02, "lower_mark_eV": -5.4, "upper_mark_eV": -1.6}, "I 5p": {"electrons_per_atom": 5.0, "centre_eV": -2.47, "lower_mark_eV": -5.4, "upper_mark_eV": -0.4}, "Br 4p": {"electrons_per_atom": 5.4, "centre_eV": -1.89, "lower_mark_eV": -4.5, "upper_mark_eV": -0.6}}, "shares_within_0.3_eV_of_the_valence_band_top_percent": {"I 5p": 76, "Br 4p": 17, "Pt 5d": 5, "the rest": 1}, "shares_within_0.3_eV_of_the_conduction_band_bottom_percent": {"I 5p": 57, "Pt 5d": 30, "Br 4p": 9, "the rest": 4}, "shares_of_the_highest_filled_state_percent": {"I 5p": 64, "Br 4p": 29, "Pt 5d": 6, "the rest": 1}, "shares_of_the_lowest_empty_state_percent": {"I 5p": 56, "Pt 5d": 33, "Br 4p": 5, "the rest": 6}}, "structure": {"cell": {"a": 7.784, "b": 15.252, "c": 6.73, "beta": 124.63}, "sites": [["Pt", "4a", 0, 0.1893, 0], ["I", "4a", 0.2446, 0.0705, 0.9862], ["I", "4a", 0.2466, 0.3159, 0.0176], ["I", "4a", 0.2434, 0.1871, 0.4829], ["Br", "4a", 0.2762, 0.4256, 0.5102]], "relaxed_in": "r²SCAN+rVV10", "starting_structure": "a calculated one from the Alexandria database"}, "ground_state": {"method": "r²SCAN+rVV10", "program": "our DFT code", "energy_above_hull_meV_per_atom": 7, "magnetic_order": "none"}, "notes_on_the_results": {"notes": ["The remaining notes are on the crystal's structure and ground state.", "In our tests on compounds of Rh, Ir, Pd, Pt or Au with oxygen or a halogen, so narrow a gap in r²SCAN+rVV10 was typically 45 to 65% narrower than HSE06's, which may itself be too wide."]}, "run_times": {"this_property": ["Our DFT code, r²SCAN+rVV10 single point with density of states (10 atoms, 5×5×5 k-mesh, 10×10×10 k-mesh for the density of states): 2.1 min on 16 vCPUs (Intel Xeon)."]}}